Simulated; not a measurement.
{"material": "amorphous SiO₂/largely crystalline HfO₂ with an oxide layer of 75% Sn and 25% Ga", "family": "dipole layers between amorphous silica and largely crystalline hafnia", "design": {"dopant": "Sn", "codopant": "Ga", "share": 25}, "added_cations_1e14_per_cm2": {"Ga": 1.81, "Sn": 5.44}, "method": "Learned potentials made this structure. NEP89 quenched the two films, and PET-MAD relaxed them, and then, with every mass set to 25 u, melted the middle of the stack at 5000 K, held it at 3200 K for 4.5 ps, cooled it to 1400 K in 9 ps and then to 100 K, and relaxed it. r²SCAN at 500 eV (PAW, Γ point, dipole correction) then relaxed it for up to 12 steps, towards 0.12 eV/Å. Atoms tagged 0 stayed where the potentials put them, and those tagged 2 moved as one body. The undoped stacks' and crystalline oxides' values were calculated beforehand in the DFT code, with the same PAW files. A threshold shift is the vacuum step of a blank, which is the same stack with a layer of HfO₂, less this stack's.", "check_against_measurements": "This method missed its check: for six elements, differences between mean shifts were 0.32 V off, where 0.25 was allowed and predicting no change gives 0.44. That supports a large change's direction, and not its size. The other quantities are unchecked. No measured shift was compared for Ga. No measured shift was compared for Sn.", "limits": "There is no silicon channel, gate metal or fixed charge, and the layer was put at the interface by hand. The potentials have no explicit long-range electrostatics. PET-MAD's energies favour large dipoles more than r²SCAN's do, so it probably exaggerates differences between layers. The slab's free faces can set its gap. The melt's height is fixed by an assumed volume for each oxide, which the added thickness mostly repeats.", "note": "This is one small glass. Its step scatters from glass to glass by 0.6 to 1.2 V, depending on the layer, so only the mean of many is a prediction. A state's shares are as the DFT code divides it among the atoms, and another division would give other shares.", "zero_of_the_shifts": "The blank only adds HfO₂ to HfO₂, which should shift nothing, yet its vacuum step lies 0.26 ± 0.05 V from that of the stack with no layer, for an unknown cause. So the zero of these shifts is unsure by about that much, and those from the blank were mostly more negative than the measured ones.", "threshold_shift_of_all_cells_V": {"mean": 0.114, "standard_error": 0.069, "cells": 120, "mean_from_the_stack_with_no_layer": 0.375}, "r2SCAN": {"vacuum_step_hafnia_less_silica_eV": -4.021, "slab_gap_eV": 1.302, "highest_filled_state_shares": {"O": 0.96, "Si": 0.03, "Hf": 0.0, "Sn": 0.01, "Ga": 0.0}, "lowest_empty_state_shares": {"O": 0.58, "Si": 0.0, "Hf": 0.12, "Sn": 0.29, "Ga": 0.01}, "threshold_shift_V": 2.726, "largest_force_left_eV_per_angstrom": 0.08, "dopants": {"Ga": {"effective_coordination_number": 4.18, "oxygen_bond_angstrom": 1.861, "share_of_its_oxygens_on_Si": 0.22, "share_of_its_oxygens_on_Hf": 0.78}, "Sn": {"effective_coordination_number": 4.93, "oxygen_bond_angstrom": 2.043, "share_of_its_oxygens_on_Si": 0.32, "share_of_its_oxygens_on_Hf": 0.68}}, "Si_O_Si_bridges": 41, "oxygens_on_one_Si": 14, "O_O_bonds": 0}, "structure_from_the_learned_potentials": {"cell_angstrom": [10.5, 10.5, 29.0], "elements": "O O Si O O O O Si O O O Si O O O Si O Si Si O O O O O O O Si O Si Si O O O Si O O Si O Si O Si O O O O Si O O Si O Si O O O O Si O O Si O O Si Si O O Si Si O Si Si O O O O Hf O O O O O O O O O Hf Hf O Hf Hf O O Hf O Hf O O O Hf O Hf Hf O O O O O O Hf Hf O O O Hf Hf O O Hf O Hf O O Hf O O O Hf O O O O Hf Hf O Hf O O O Hf O O O O Hf Hf O O O Sn O O O O O O O Sn Sn O O Sn Sn O Ga Sn Ga O O", "tags": "10001001100001100100101100100110101011111001100111110011100001001111001122121112221222121112211211212121222122111212121122221221111222112111212111111111111111111111111", "positions_angstrom": [[6.655, 9.897, 9.296], [10.329, 9.98, 5.387], [3.38, 1.358, 6.09], [6.757, 5.049, 8.284], [0.957, 9.53, 9.774], [6.169, 8.656, 5.586], [4.841, 9.188, 7.769], [1.14, 9.754, 11.361], [8.102, 2.836, 12.007], [3.032, 5.545, 5.162], [8.821, 7.913, 5.463], [7.364, 7.682, 6.13], [7.902, 3.769, 6.315], [7.143, 7.55, 10.363], [2.733, 2.582, 10.061], [0.332, 0.782, 6.205], [10.494, 8.426, 7.495], [3.962, 2.21, 9.112], [10.331, 9.633, 8.584], [9.469, 2.91, 8.311], [9.09, 4.574, 10.351], [4.723, 3.605, 8.911], [4.799, 6.098, 9.913], [4.757, 0.942, 9.697], [10.488, 4.592, 6.607], [1.016, 7.548, 5.196], [10.158, 3.636, 9.608], [3.54, 8.05, 5.824], [9.413, 3.357, 6.75], [2.816, 7.88, 13.241], [8.251, 0.356, 13.4], [0.295, 0.471, 7.808], [0.262, 2.576, 10.675], [10.304, 8.426, 5.865], [6.231, 8.57, 12.806], [1.853, 0.997, 5.769], [9.43, 9.7, 13.444], [3.912, 6.903, 12.574], [1.741, 2.225, 11.257], [1.589, 6.655, 17.523], [8.308, 1.999, 13.372], [9.912, 2.078, 5.883], [6.963, 6.157, 5.826], [6.468, 4.336, 10.789], [0.835, 4.627, 9.073], [3.625, 4.202, 5.928], [1.872, 6.428, 7.327], [10.192, 9.921, 12.056], [7.555, 8.568, 9.191], [4.344, 8.982, 10.354], [5.653, 4.823, 9.475], [10.367, 9.961, 14.776], [3.558, 1.579, 7.697], [3.666, 2.724, 5.238], [2.121, 3.164, 12.543], [5.054, 9.902, 9.252], [8.895, 8.157, 13.445], [4.324, 0.111, 5.623], [2.386, 6.914, 5.843], [5.187, 4.408, 6.295], [7.48, 7.823, 7.729], [8.396, 6.638, 13.665], [4.714, 9.126, 6.168], [2.556, 3.998, 7.151], [9.564, 5.807, 14.518], [7.927, 4.353, 11.441], [2.412, 3.124, 14.122], [9.745, 7.35, 16.485], [6.7, 4.818, 6.672], [1.29, 4.928, 7.563], [8.021, 5.636, 12.455], [8.979, 9.325, 9.343], [6.351, 5.622, 23.774], [1.1, 8.376, 22.014], [5.555, 2.768, 15.396], [1.092, 5.649, 21.822], [2.615, 7.055, 19.83], [4.932, 2.309, 17.416], [7.07, 2.465, 14.293], [4.604, 8.378, 22.002], [4.603, 0.403, 21.817], [6.351, 0.372, 23.77], [6.074, 8.762, 16.208], [2.848, 5.624, 23.768], [9.853, 9.496, 22.311], [8.099, 1.659, 23.406], [2.507, 1.54, 17.271], [8.099, 6.908, 23.404], [4.497, 6.059, 19.729], [10.126, 1.696, 19.586], [9.812, 4.526, 16.566], [4.6, 1.661, 23.4], [4.599, 3.127, 22.011], [4.698, 0.698, 19.827], [6.377, 4.606, 20.174], [9.85, 8.061, 23.838], [6.273, 7.146, 19.899], [8.109, 0.643, 19.668], [6.348, 8.064, 23.826], [6.404, 3.468, 18.436], [4.6, 6.913, 23.395], [9.893, 6.967, 19.51], [6.348, 2.814, 23.835], [2.748, 9.564, 16.52], [1.096, 3.124, 22.011], [9.848, 5.619, 23.774], [8.106, 8.373, 22.013], [8.13, 5.782, 16.352], [9.846, 4.243, 22.304], [9.847, 2.812, 23.831], [7.73, 7.15, 17.894], [9.889, 4.47, 20.138], [7.971, 6.051, 19.793], [2.847, 4.244, 22.304], [0.739, 9.659, 17.99], [2.854, 8.063, 23.825], [1.12, 5.666, 19.618], [9.854, 0.371, 23.783], [9.747, 3.288, 18.331], [2.93, 1.8, 19.831], [2.848, 2.813, 23.831], [2.853, 9.496, 22.3], [8.106, 0.398, 21.826], [4.602, 5.648, 21.818], [3.936, 3.444, 14.54], [1.099, 1.66, 23.403], [2.855, 0.372, 23.768], [4.558, 4.607, 18.325], [1.229, 4.043, 18.287], [6.376, 9.836, 20.134], [1.111, 0.429, 15.988], [6.35, 4.245, 22.305], [8.097, 3.12, 22.011], [1.097, 6.91, 23.402], [8.089, 9.77, 18.167], [10.422, 1.936, 16.742], [8.098, 5.648, 21.822], [3.035, 3.204, 18.409], [2.854, 4.533, 20.18], [2.761, 9.714, 19.935], [1.096, 0.401, 21.822], [4.839, 10.188, 18.137], [6.357, 9.496, 22.3], [6.213, 8.598, 18.172], [6.226, 1.915, 19.874], [1.908, 1.672, 14.678], [1.443, 4.212, 14.985], [5.306, 7.518, 11.257], [7.218, 6.553, 14.792], [8.119, 4.7, 18.328], [6.633, 4.187, 16.423], [8.03, 2.155, 18.255], [4.464, 7.51, 18.188], [9.807, 9.734, 20.175], [5.074, 0.706, 15.227], [1.097, 0.388, 19.738], [5.446, 9.254, 14.425], [9.73, 2.493, 13.926], [1.858, 8.516, 12.092], [9.594, 8.44, 18.174], [0.759, 6.233, 15.629], [1.907, 7.097, 14.351], [3.999, 0.497, 16.711], [2.639, 8.35, 18.158], [10.385, 3.22, 15.371], [3.541, 9.128, 14.002], [1.897, 0.67, 11.642]]}, "structure_after_r2SCAN": {"cell_angstrom": [10.5, 10.5, 29.0], "elements": "O O Si O O O O Si O O O Si O O O Si O Si Si O O O O O O O Si O Si Si O O O Si O O Si O Si O Si O O O O Si O O Si O Si O O O O Si O O Si O O Si Si O O Si Si O Si Si O O O O Hf O O O O O O O O O Hf Hf O Hf Hf O O Hf O Hf O O O Hf O Hf Hf O O O O O O Hf Hf O O O Hf Hf O O Hf O Hf O O Hf O O O Hf O O O O Hf Hf O Hf O O O Hf O O O O Hf Hf O O O Sn O O O O O O O Sn Sn O O Sn Sn O Ga Sn Ga O O", "tags": "10001001100001100100101100100110101011111001100111110011100001001111001122121112221222121112211211212121222122111212121122221221111222112111212111111111111111111111111", "positions_angstrom": [[6.657, 9.847, 9.34], [10.329, 9.98, 5.387], [3.38, 1.358, 6.09], [6.757, 5.049, 8.284], [0.97, 9.479, 9.756], [6.169, 8.656, 5.586], [4.841, 9.188, 7.769], [1.132, 9.63, 11.341], [8.059, 2.606, 11.94], [3.032, 5.545, 5.162], [8.821, 7.913, 5.463], [7.364, 7.682, 6.13], [7.902, 3.769, 6.315], [7.168, 7.506, 10.368], [2.794, 2.502, 10.119], [0.332, 0.782, 6.205], [10.494, 8.426, 7.495], [3.995, 2.192, 9.103], [10.331, 9.633, 8.584], [9.469, 2.91, 8.311], [9.138, 4.45, 10.426], [4.723, 3.605, 8.911], [4.813, 6.03, 9.949], [4.798, 0.926, 9.681], [10.488, 4.592, 6.607], [1.016, 7.548, 5.196], [10.199, 3.575, 9.596], [3.54, 8.05, 5.824], [9.413, 3.357, 6.75], [2.762, 7.698, 13.192], [8.161, 0.093, 13.332], [0.295, 0.471, 7.808], [0.285, 2.442, 10.602], [10.304, 8.426, 5.865], [6.224, 8.453, 12.797], [1.853, 0.997, 5.769], [9.35, 9.456, 13.379], [3.95, 6.813, 12.576], [1.736, 2.092, 11.226], [1.502, 6.305, 17.44], [8.196, 1.735, 13.287], [9.912, 2.078, 5.883], [6.963, 6.157, 5.826], [6.472, 4.177, 10.739], [0.855, 4.595, 9.082], [3.625, 4.202, 5.928], [1.872, 6.428, 7.327], [10.182, 9.739, 12.054], [7.576, 8.538, 9.194], [4.346, 8.965, 10.364], [5.676, 4.779, 9.466], [10.244, 9.684, 14.752], [3.558, 1.579, 7.697], [3.666, 2.724, 5.238], [2.017, 3.016, 12.557], [5.063, 9.881, 9.247], [8.862, 7.897, 13.385], [4.324, 0.111, 5.623], [2.386, 6.914, 5.843], [5.187, 4.408, 6.295], [7.48, 7.823, 7.729], [8.337, 6.398, 13.637], [4.714, 9.126, 6.168], [2.556, 3.998, 7.151], [9.491, 5.537, 14.5], [7.913, 4.142, 11.406], [2.295, 2.9, 14.12], [9.653, 7.033, 16.471], [6.7, 4.818, 6.672], [1.29, 4.928, 7.563], [7.935, 5.386, 12.469], [8.985, 9.321, 9.356], [6.183, 5.275, 23.73], [0.933, 8.029, 21.969], [5.447, 2.468, 15.332], [0.925, 5.301, 21.778], [2.443, 6.715, 19.784], [4.788, 1.999, 17.382], [6.909, 2.18, 14.164], [4.437, 8.031, 21.958], [4.436, 0.056, 21.773], [6.184, 0.025, 23.725], [5.9, 8.427, 16.178], [2.681, 5.276, 23.724], [9.686, 9.149, 22.267], [7.931, 1.312, 23.362], [2.386, 1.221, 17.233], [7.932, 6.561, 23.36], [4.34, 5.726, 19.69], [9.964, 1.338, 19.551], [9.598, 4.123, 16.525], [4.433, 1.314, 23.356], [4.432, 2.78, 21.967], [4.545, 0.375, 19.787], [6.215, 4.267, 20.144], [9.683, 7.714, 23.794], [6.119, 6.796, 19.851], [7.937, 0.297, 19.621], [6.181, 7.716, 23.781], [6.25, 3.14, 18.393], [4.433, 6.566, 23.351], [9.754, 6.627, 19.463], [6.181, 2.466, 23.791], [2.612, 9.254, 16.517], [0.929, 2.777, 21.966], [9.68, 5.272, 23.73], [7.939, 8.026, 21.969], [8.017, 5.45, 16.295], [9.678, 3.896, 22.26], [9.68, 2.464, 23.787], [7.602, 6.816, 17.855], [9.735, 4.121, 20.106], [7.822, 5.71, 19.746], [2.68, 3.897, 22.26], [0.597, 9.311, 17.967], [2.686, 7.716, 23.781], [0.962, 5.318, 19.568], [9.686, 0.024, 23.739], [9.581, 2.936, 18.277], [2.765, 1.463, 19.782], [2.68, 2.465, 23.787], [2.686, 9.148, 22.256], [7.938, 0.05, 21.782], [4.434, 5.301, 21.774], [3.818, 3.185, 14.557], [0.931, 1.312, 23.359], [2.687, 0.024, 23.723], [4.401, 4.286, 18.297], [1.071, 3.703, 18.247], [6.214, 9.496, 20.11], [0.999, 0.128, 15.934], [6.183, 3.897, 22.261], [7.929, 2.773, 21.967], [0.93, 6.563, 23.358], [7.934, 9.441, 18.127], [10.3, 1.586, 16.731], [7.93, 5.3, 21.778], [2.88, 2.874, 18.352], [2.691, 4.191, 20.147], [2.597, 9.374, 19.91], [0.928, 0.054, 21.778], [4.72, 9.876, 18.105], [6.19, 9.149, 22.256], [6.056, 8.258, 18.109], [6.067, 1.585, 19.847], [1.748, 1.459, 14.671], [1.328, 3.967, 15.022], [5.31, 7.475, 11.205], [7.161, 6.325, 14.773], [7.966, 4.359, 18.308], [6.51, 3.866, 16.387], [7.867, 1.806, 18.223], [4.302, 7.182, 18.164], [9.642, 9.386, 20.137], [4.986, 0.417, 15.229], [0.937, 0.04, 19.692], [5.335, 9.008, 14.389], [9.59, 2.208, 13.918], [1.845, 8.367, 12.042], [9.435, 8.112, 18.131], [0.687, 5.988, 15.536], [1.827, 6.852, 14.254], [3.882, 0.186, 16.683], [2.478, 8.009, 18.106], [10.302, 2.883, 15.352], [3.414, 8.933, 14.056], [1.874, 0.545, 11.667]]}, "run_times": ["melt and quench of 2 cells with the learned potential PET-MAD, 64 runs (167 atoms): 2,105 to 6,058 s each on 4 vCPUs (AMD EPYC, Intel Xeon).", "r²SCAN relaxation, 128 runs (167 atoms): 113 to 1,350 s each on 16 vCPUs (AMD EPYC, Intel Xeon).", "HSE06 single point, 4 runs (167 atoms): 551 to 1,048 s each on 16 vCPUs (Intel Xeon)."]}